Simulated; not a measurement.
{"formula": "C23H45N3O3", "space_group": "P1", "property": "effective masses", "method": {"name": "r²SCAN+rVV10 without spin–orbit coupling or phonons, as the bare bands' conductivity masses, averaged over each edge's carriers at 300 K", "program": "The DFT code and BoltzTraP2 26.3.1"}, "notes": ["A carrier's mass is the harmonic mean over directions.", "The distance to the next band is the least at one k-point, among the states within 0.1 eV of the edge.", "A density-of-states mass gives the effective density of states at 300 K, and can lie under the conductivity mass where a band isn't parabolic.", "Values are capped at 50 mₑ. A heavier mass is only rough, and the interpolation's noise can make it far too light.", "Coordinates of k are in the reciprocal axes of the conventional cell.", "The remaining notes are on the crystal's structure and ground state.", "In a crystal of molecules, the gap in r²SCAN+rVV10 was typically 35 to 45% narrower than by G₀W₀ in our tests."], "caution": "The crystal's structure or ground state is in some doubt; see the notes after the results.", "values": {"electron_mass_mₑ": 3.2, "electron_masses_by_direction_mₑ": {"at 3° from [110]": 1.4, "at 2° from [1−10]": 4.6, "normal to the ab plane": "over 50"}, "electron_density_of_states_mass_mₑ": 2.7, "effective_density_of_conduction_states_at_300_K_per_cm3": 1.1e+20, "conduction_bottom_at": "zone-boundary point k = (0, 0.5, 0)", "distance_to_the_next_conduction_band_eV": 0.01, "hole_mass_mₑ": 4.2, "hole_masses_by_direction_mₑ": {"at 4° from [1−10]": 1.8, "at 4° from [110]": 6.4, "normal to the ab plane": "over 50"}, "hole_density_of_states_mass_mₑ": 3.4, "effective_density_of_valence_states_at_300_K_per_cm3": 1.6e+20, "valence_top_at": "zone-boundary point k = (0, 0, 0.5)", "distance_to_the_next_valence_band_eV": 0.03}, "structure": {"cell": {"a": 4.975, "b": 5.004, "c": 25.512, "alpha": 83.82, "beta": 87.49, "gamma": 63.48}, "sites": [["C", "1a", 0, 0, 0], ["C", "1a", 0.0263, -0.0543, 0.2653], ["C", "1a", 0.0736, -0.1006, 0.6262], ["C", "1a", 0.0999, 0.5202, 0.4989], ["C", "1a", 0.094, 0.0332, 0.0542], ["C", "1a", 0.1328, 0.6828, 0.9229], ["C", "1a", 0.107, 0.7803, 0.0939], ["C", "1a", 0.2044, 0.5796, 0.5497], ["C", "1a", 0.2267, 0.7171, 0.9768], ["C", "1a", 0.2607, 0.3679, 0.8454], ["C", "1a", 0.3582, 0.4026, 0.899], ["C", "1a", 0.4102, 0.5858, 0.3275], ["C", "1a", 0.4613, 0.298, 0.361], ["C", "1a", 0.4211, 0.3601, 0.1572], ["C", "1a", 0.485, 0.0851, 0.822], ["C", "1a", 0.724, 0.197, 0.3987], ["C", "1a", 0.6968, 0.2833, 0.1902], ["C", "1a", 0.7271, 0.5018, 0.7263], ["C", "1a", 0.7622, -0.0747, 0.4357], ["C", "1a", 0.7774, 0.0007, 0.2275], ["C", "1a", 0.8478, 0.1786, 0.6503], ["C", "1a", 0.9502, 0.218, 0.7031], ["C", "1a", 0.9701, 0.8542, 0.574], ["H", "1a", 0.0407, 0.3665, 0.8494], ["H", "1a", 0.1224, 0.7009, 0.6542], ["H", "1a", 0.0969, 0.882, 0.8959], ["H", "1a", 0.1169, 0.5036, 0.2803], ["H", "1a", 0.1691, 0.2211, 0.698], ["H", "1a", 0.198, 0.8324, 0.4488], ["H", "1a", 0.2693, 0.3114, 0.4849], ["H", "1a", 0.2655, 0.3797, 0.5779], ["H", "1a", 0.2879, -0.088, 0.6203], ["H", "1a", 0.2262, 0.5663, 0.8182], ["H", "1a", 0.2578, 0.3331, 0.3834], ["H", "1a", 0.2244, 0.4091, 0.1823], ["H", "1a", 0.2581, 0.5196, 1.004], ["H", "1a", 0.3122, 0.0379, 0.0521], ["H", "1a", 0.4102, 0.6062, 0.542], ["H", "1a", 0.3513, 0.7685, 0.3523], ["H", "1a", 0.3955, 0.2032, 0.9261], ["H", "1a", 0.4114, 0.0644, 0.7836], ["H", "1a", 0.4471, 0.7189, 0.974], ["H", "1a", 0.5006, 0.1215, 0.3357], ["H", "1a", 0.4527, 0.1693, 0.1359], ["H", "1a", 0.5172, 0.8841, 0.848], ["H", "1a", 0.5088, 0.5006, 0.7327], ["H", "1a", 0.5418, 0.6705, 0.1112], ["H", "1a", 0.5772, 0.4066, 0.8953], ["H", "1a", 0.6174, 0.5581, 0.3067], ["H", "1a", 0.5802, 0.019, 0.2508], ["H", "1a", 0.6314, 0.1697, 0.6554], ["H", "1a", 0.7047, 0.0845, 0.8169], ["H", "1a", 0.6896, 0.3778, 0.4231], ["H", "1a", 0.6553, 0.4711, 0.2128], ["H", "1a", 0.6907, 0.7016, 0.6997], ["H", "1a", 0.7602, 0.8329, 0.5799], ["H", "1a", 0.8036, 0.3777, 0.6227], ["H", "1a", 0.8043, 0.5263, 0.7641], ["H", "1a", 0.7812, 0.9968, 0.0035], ["H", "1a", 0.8416, 0.8058, 0.2053], ["H", "1a", 0.8932, 0.4963, 0.5055], ["H", "1a", 0.9321, 0.1503, 0.377], ["H", "1a", 0.8864, 0.2566, 0.1643], ["H", "1a", 0.9155, 0.0544, 0.5462], ["H", "1a", 0.9137, 0.6789, 0.9263], ["H", "1a", 0.9886, 0.0208, 0.7309], ["H", "1a", 0.9312, 0.2452, 0.0682], ["H", "1a", 0.9683, 0.1981, 0.9732], ["O", "1a", 0.0921, 0.1482, 0.2744], ["O", "1a", 0.5516, 0.8591, 0.4457], ["O", "1a", 0.8883, 0.7244, 0.1011], ["N", "1a", 0.1684, 0.668, 0.2897], ["N", "1a", 0.3668, 0.6205, 0.1199], ["N", "1a", 1.034, 0.7664, 0.4579]], "relaxed_in": "r²SCAN+rVV10", "starting_structure": "a measured one from the Crystallography Open Database"}, "ground_state": {"method": "r²SCAN+rVV10", "program": "dft", "energy_above_hull_meV_per_atom": 63, "magnetic_order": "none"}, "notes_on_the_results": {"notes": ["Electrons, whose edge lies at the zone-boundary point k = (0, 0.5, 0): 1.41 mₑ at 3° from [110], 4.56 at 2° from [1−10] and 3200 normal to the ab plane, with a harmonic mean of 3.22. Their density-of-states mass, with all bands and valleys, is 2.69 mₑ. At the edge's own wavevector, the next band lies 0.11 eV higher. Among the states within 0.1 eV of the edge, that vertical distance falls to about 0.01 eV.", "Holes, whose edge lies at the zone-boundary point k = (0, 0, 0.5): 1.80 mₑ at 4° from [1−10], 6.44 at 4° from [110] and over 100000 normal to the ab plane, with a harmonic mean of 4.23. Their density-of-states mass, with all bands and valleys, is 3.39 mₑ. At the edge's own wavevector, the next band lies 0.05 eV lower. Among the states within 0.1 eV of the edge, that vertical distance falls to about 0.03 eV.", "The remaining notes are on the crystal's structure and ground state.", "The crystal's relaxation moved far from the starting structure.", "Its volume ends 6% smaller than in the measured structure from which it began. The calculation leaves out thermal and zero-point expansion."], "on_the_method": {"known_error": "We have no test on crystals of molecules or on bands as narrow as its electrons' and holes', whose masses depend strongly on the functional, and whose real carriers often hop as small polarons."}}, "run_times": {"this_property": ["r²SCAN+rVV10 single point with band energies, 6 runs (74 atoms, 25 k-points): from 11 s (bands at 2 k-points) to 2.2 min (bands at 320 k-points) on 16 vCPUs (AMD EPYC), summing to 7.2 min.", "BoltzTraP2, band interpolation and Boltzmann transport (74 atoms, 9 bands, 433 irreducible k-points): 5 s on 4 vCPUs (AMD EPYC).", "Together these used 1.9 vCPU-hours."]}}